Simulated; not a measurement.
{"formula": "Cs2Zn3GeP4", "space_group": "C222", "property": "band gap", "method": {"name": "HSE06, without phonons or spin–orbit coupling, but for the values that name the coupling", "program": "dft", "known_error": "In our tests on 27 semiconductors to which it gave under 1 eV, HSE06 missed the measured gap by 0.2 eV on average."}, "notes": ["The change that spin–orbit coupling makes to the gap is from HSE06 made self-consistent with it."], "structure": {"cell": {"a": 5.67, "b": 14.804, "c": 5.663}, "sites": [["Cs", "4k", 0.25, 0.25, 0.2442], ["Zn", "2a", 0, 0, 0], ["Zn", "2b", 0, 0.5, 0], ["Zn", "2c", 0.5, 0, 0.5], ["Ge", "2d", 0, 0, 0.5], ["P", "8l", 0.2399, 0.0953, 0.7394]], "relaxed_in": "r²SCAN+rVV10", "starting_structure": "a calculated one, made by putting other elements into a structure from the Materials Project or the Crystallography Open Database and relaxing it with the learned potential PET-OMat"}, "values": {"band_gap_eV": 0.73, "gap_type": "direct", "valence_top_at": "Γ", "conduction_bottom_at": "Γ", "least_direct_gap_eV": 0.73, "band_gap_with_spin_orbit_eV": 0.7, "least_direct_gap_with_spin_orbit_eV": 0.7}, "ground_state": {"method": "r²SCAN+rVV10", "program": "dft", "energy_above_hull_meV_per_atom": 9, "band_gap_eV": 0.22, "magnetic_order": "none"}, "run_times": {"this_property": ["HSE06 single point with band energies, 3 runs (10 atoms): from 12 s (75 k-points, bands at 2 k-points) to 38 s (75 k-points, bands at 5 k-points) on 16 vCPUs, summing to 77 s.", "r²SCAN+SOC single point with band energies (10 atoms, 75 k-points, with a search for the band edges over many further k-points): 15 s on 16 vCPUs (Intel Xeon).", "HSE06 single point (10 atoms, 36 k-points): 21 s on 16 vCPUs (Intel Xeon).", "HSE06+SOC single point (10 atoms, 36 k-points): 2.1 min on 16 vCPUs (Intel Xeon).", "HSE06+SOC single point with band energies (10 atoms, 36 k-points, bands at 4 k-points): 4.1 min on 16 vCPUs (Intel Xeon).", "r²SCAN single point, 2 runs (10 atoms): 14 s (36 k-points) and 18 s (160 k-points) on 4 vCPUs (Intel Xeon).", "r²SCAN single point with band energies (10 atoms, 120 k-points, bands at 104 k-points): 7 s on 16 vCPUs (AMD EPYC).", "r²SCAN single point with band energies (10 atoms, 120 k-points, bands at 4 k-points): 14 s on 4 vCPUs (Intel Xeon).", "Together these used 2.2 vCPU-hours."]}}